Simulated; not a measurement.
{"material": "amorphous SiO₂/largely crystalline HfO₂ with an oxide layer of 50% Po and 50% Th", "family": "dipole layers between amorphous silica and largely crystalline hafnia", "design": {"dopant": "Th", "codopant": "Po", "share": 50}, "added_cations_1e14_per_cm2": {"Po": 3.63, "Th": 3.63}, "method": "Learned potentials made this structure. NEP89 quenched the two films, and PET-MAD relaxed them, and then, with every mass set to 25 u, melted the middle of the stack at 5000 K, held it at 3200 K for 4.5 ps, cooled it to 1400 K in 9 ps and then to 100 K, and relaxed it. r²SCAN at 500 eV (PAW, Γ point, dipole correction) then relaxed it for up to 12 steps, towards 0.12 eV/Å. Atoms tagged 0 stayed where the potentials put them, and those tagged 2 moved as one body. The undoped stacks' and crystalline oxides' values were calculated beforehand in the DFT code, with the same PAW files. A threshold shift is the vacuum step of a blank, which is the same stack with a layer of HfO₂, less this stack's.", "check_against_measurements": "This method missed its check: for six elements, differences between mean shifts were 0.32 V off, where 0.25 was allowed and predicting no change gives 0.44. That supports a large change's direction, and not its size. The other quantities are unchecked. No measured shift was compared for Po. No measured shift was compared for Th.", "limits": "There is no silicon channel, gate metal or fixed charge, and the layer was put at the interface by hand. The potentials have no explicit long-range electrostatics. PET-MAD's energies favour large dipoles more than r²SCAN's do, so it probably exaggerates differences between layers. The slab's free faces can set its gap. The melt's height is fixed by an assumed volume for each oxide, which the added thickness mostly repeats.", "note": "This is one small glass. Its step scatters from glass to glass by 0.6 to 1.2 V, depending on the layer, so only the mean of many is a prediction. A state's shares are as the DFT code divides it among the atoms, and another division would give other shares.", "zero_of_the_shifts": "The blank only adds HfO₂ to HfO₂, which should shift nothing, yet its vacuum step lies 0.26 ± 0.05 V from that of the stack with no layer, for an unknown cause. So the zero of these shifts is unsure by about that much, and those from the blank were mostly more negative than the measured ones.", "threshold_shift_of_all_cells_V": {"mean": -0.834, "standard_error": 0.07, "cells": 127, "mean_from_the_stack_with_no_layer": -0.569}, "r2SCAN": {"vacuum_step_hafnia_less_silica_eV": -1.383, "slab_gap_eV": 3.485, "highest_filled_state_shares": {"Si": 0.0, "O": 0.92, "Hf": 0.02, "Th": 0.02, "Po": 0.04}, "lowest_empty_state_shares": {"Si": 0.03, "O": 0.45, "Hf": 0.02, "Th": 0.01, "Po": 0.48}, "threshold_shift_V": -0.143, "largest_force_left_eV_per_angstrom": 0.232, "dopants": {"Po": {"effective_coordination_number": 3.84, "oxygen_bond_angstrom": 2.103, "share_of_its_oxygens_on_Si": 0.75, "share_of_its_oxygens_on_Hf": 0.25}, "Th": {"effective_coordination_number": 6.09, "oxygen_bond_angstrom": 2.357, "share_of_its_oxygens_on_Si": 0.17, "share_of_its_oxygens_on_Hf": 0.83}}, "Si_O_Si_bridges": 40, "oxygens_on_one_Si": 16, "O_O_bonds": 0}, "structure_from_the_learned_potentials": {"cell_angstrom": [10.5, 10.5, 30.0], "elements": "Si Si O O Si O Si O Si Si O O O O O O Si O O Si O O Si O O O O O Si O O O O Si O O Si Si O O Si O Si Si O O Si Si O O O O O O Si O O O O O O O Si O O Si O Si Si O O Si O O O Hf Hf O Hf Hf O Hf Hf O O O O O O Hf O O O O O O O O O Hf Hf O O O Hf Hf O O O Hf O O O O Hf O Hf O O Hf Hf O Hf Hf Hf Hf O O O O O Hf O Hf O O O O O Hf O O O Hf Th O O Po Po Th Th O Po O O Po O O O O O O O O O O Th O", "tags": "101011110001111000100001101100000001100111100011101010011100011000010001112212221112122122111221222121121112122221211122121121211122221121211122111111111111111111111111", "positions_angstrom": [[2.232, 6.437, 13.424], [3.743, 7.962, 6.455], [1.724, 9.55, 12.264], [6.683, 7.696, 8.35], [0.4, 8.604, 12.582], [1.295, 7.797, 9.804], [7.196, 0.39, 12.092], [2.711, 5.616, 9.499], [7.82, 4.75, 7.508], [2.595, 2.684, 7.785], [5.491, 1.182, 6.622], [3.725, 0.242, 13.893], [3.816, 2.792, 12.887], [8.355, 1.496, 11.874], [6.494, 10.25, 10.772], [7.615, 5.301, 9.027], [2.109, 6.927, 8.765], [10.08, 1.79, 8.621], [6.208, 6.539, 10.819], [6.416, 6.373, 9.235], [4.412, 10.348, 8.584], [3.906, 3.559, 8.104], [4.159, 0.345, 7.047], [4.87, 2.089, 15.214], [5.731, 8.212, 13.727], [9.396, 4.462, 7.345], [3.192, 1.133, 17.964], [4.138, 0.569, 11.031], [6.806, 7.455, 6.739], [1.114, 6.364, 7.633], [6.284, 1.548, 9.118], [2.072, 2.208, 9.221], [2.573, 7.153, 5.603], [4.028, 4.717, 9.225], [5.128, 5.672, 8.572], [9.448, 3.932, 12.294], [0.022, 8.801, 9.677], [6.64, 1.864, 7.553], [7.368, 5.939, 6.483], [2.912, 5.319, 12.463], [0.203, 2.224, 15.178], [7.744, 4.844, 14.329], [9.726, 2.353, 12.21], [9.496, 8.738, 6.811], [3.752, 9.564, 6.155], [1.523, 3.654, 7.111], [4.635, 1.635, 13.656], [0.732, 1.379, 9.666], [4.443, 4.09, 10.671], [0.493, 5.216, 5.415], [6.916, 2.613, 17.218], [6.892, 3.44, 7.276], [1.714, 5.668, 14.755], [9.544, 8.254, 8.372], [1.056, 6.641, 6.041], [9.951, 8.759, 11.214], [0.726, 10.258, 9.481], [0.339, 1.88, 11.134], [3.296, 7.754, 8.02], [2.926, 1.389, 6.894], [8.011, 1.134, 7.155], [10.307, 1.861, 13.652], [4.113, 4.266, 12.253], [10.473, 7.84, 5.858], [5.292, 7.533, 6.123], [9.605, 1.288, 7.127], [10.063, 10.273, 6.745], [5.269, 0.456, 9.869], [0.107, 3.94, 6.407], [7.954, 8.522, 6.268], [10.096, 2.412, 6.019], [7.33, 8.196, 13.49], [3.076, 2.672, 20.19], [0.909, 7.023, 12.643], [1.886, 4.061, 22.768], [8.605, 0.56, 24.149], [1.842, 5.755, 16.831], [4.604, 7.566, 22.574], [3.359, 0.563, 24.159], [6.02, 2.312, 23.049], [8.542, 9.398, 20.789], [4.317, 7.502, 20.442], [7.153, 9.288, 19.31], [9.856, 4.065, 22.563], [2.007, 7.222, 18.08], [9.855, 0.563, 22.567], [4.655, 2.316, 24.525], [5.93, 0.48, 18.962], [4.604, 0.566, 22.571], [0.772, 5.813, 23.049], [8.371, 0.524, 18.87], [9.621, 1.316, 16.073], [5.75, 2.392, 20.854], [9.853, 7.564, 22.564], [1.885, 7.564, 22.769], [0.577, 2.352, 20.873], [9.903, 2.315, 24.523], [7.463, 9.314, 24.573], [7.462, 5.808, 24.578], [1.671, 2.479, 18.777], [6.019, 9.313, 23.051], [7.493, 8.534, 17.491], [2.649, 3.983, 17.51], [2.212, 2.313, 24.585], [6.758, 5.796, 18.978], [9.792, 0.542, 20.391], [1.433, 9.664, 16.666], [2.213, 9.313, 24.584], [5.689, 9.191, 20.904], [3.357, 7.563, 24.161], [7.134, 0.562, 22.758], [4.605, 4.07, 22.574], [1.884, 0.563, 22.771], [7.786, 9.648, 12.929], [0.772, 2.312, 23.053], [10.325, 3.792, 15.512], [1.508, 9.093, 18.616], [5.328, 4.116, 18.822], [9.904, 9.309, 24.524], [8.608, 7.559, 24.15], [9.75, 7.696, 20.457], [7.461, 2.31, 24.572], [7.153, 2.205, 19.276], [2.974, 0.324, 16.163], [0.771, 9.312, 23.052], [4.293, 4.23, 20.544], [7.135, 4.063, 22.759], [0.25, 3.838, 18.687], [1.688, 1.849, 15.606], [0.615, 9.265, 20.867], [7.131, 7.56, 22.765], [3.357, 4.062, 24.16], [9.903, 5.81, 24.52], [8.608, 4.06, 24.148], [3.203, 5.844, 20.439], [3.827, 6.021, 16.295], [4.654, 5.813, 24.535], [5.78, 5.791, 20.888], [2.211, 5.813, 24.58], [9.771, 3.966, 20.396], [5.444, 7.514, 18.8], [7.392, 10.368, 15.756], [4.656, 9.315, 24.53], [6.017, 5.81, 23.056], [4.194, 0.581, 20.218], [3.16, 7.704, 13.809], [8.062, 6.993, 12.629], [3.746, 9.241, 12.421], [7.277, 5.132, 12.196], [9.427, 8.99, 16.192], [5.662, 7.802, 16.181], [10.22, 6.534, 16.268], [7.611, 1.782, 15.476], [10.12, 8.48, 18.55], [7.866, 7.833, 14.998], [9.754, 5.498, 14.482], [6.447, 5.679, 16.985], [5.405, 4.807, 13.098], [0.051, 5.84, 20.85], [6.088, 1.216, 13.03], [7.99, 4.245, 19.396], [3.142, 9.067, 19.898], [8.585, 2.211, 20.696], [10.244, 8.933, 14.017], [7.987, 7.152, 19.744], [0.78, 0.636, 18.948], [4.842, 4.082, 16.602], [4.342, 9.441, 16.478]]}, "structure_after_r2SCAN": {"cell_angstrom": [10.5, 10.5, 30.0], "elements": "Si Si O O Si O Si O Si Si O O O O O O Si O O Si O O Si O O O O O Si O O O O Si O O Si Si O O Si O Si Si O O Si Si O O O O O O Si O O O O O O O Si O O Si O Si Si O O Si O O O Hf Hf O Hf Hf O Hf Hf O O O O O O Hf O O O O O O O O O Hf Hf O O O Hf Hf O O O Hf O O O O Hf O Hf O O Hf Hf O Hf Hf Hf Hf O O O O O Hf O Hf O O O O O Hf O O O Hf Th O O Po Po Th Th O Po O O Po O O O O O O O O O O Th O", "tags": "101011110001111000100001101100000001100111100011101010011100011000010001112212221112122122111221222121121112122221211122121121211122221121211122111111111111111111111111", "positions_angstrom": [[2.213, 6.386, 13.352], [3.743, 7.962, 6.455], [1.76, 9.48, 12.166], [6.683, 7.696, 8.35], [0.448, 8.529, 12.445], [1.321, 7.83, 9.781], [7.226, 0.277, 11.91], [2.714, 5.623, 9.511], [7.82, 4.75, 7.508], [2.595, 2.684, 7.785], [5.491, 1.182, 6.622], [3.783, 0.031, 13.652], [3.768, 2.607, 12.666], [8.338, 1.399, 11.607], [6.498, 10.111, 10.622], [7.615, 5.301, 9.027], [2.109, 6.927, 8.765], [10.08, 1.79, 8.621], [6.151, 6.54, 10.799], [6.416, 6.373, 9.235], [4.412, 10.348, 8.584], [3.906, 3.559, 8.104], [4.159, 0.345, 7.047], [4.733, 1.912, 14.972], [5.751, 8.204, 13.385], [9.396, 4.462, 7.345], [3.175, 1.198, 17.654], [4.201, 0.516, 11.022], [6.806, 7.455, 6.739], [1.114, 6.364, 7.633], [6.284, 1.548, 9.118], [2.072, 2.208, 9.221], [2.573, 7.153, 5.603], [4.028, 4.717, 9.225], [5.128, 5.672, 8.572], [9.201, 3.93, 11.769], [0.034, 8.805, 9.629], [6.64, 1.864, 7.553], [7.368, 5.939, 6.483], [2.822, 5.112, 12.55], [0.179, 2.378, 14.956], [7.814, 4.681, 14.16], [9.598, 2.393, 11.945], [9.496, 8.738, 6.811], [3.752, 9.564, 6.155], [1.523, 3.654, 7.111], [4.621, 1.451, 13.399], [0.748, 1.362, 9.637], [4.471, 4.116, 10.672], [0.493, 5.216, 5.415], [6.942, 2.709, 16.78], [6.892, 3.44, 7.276], [1.547, 5.86, 14.723], [9.544, 8.254, 8.372], [1.056, 6.641, 6.041], [9.944, 8.74, 11.139], [0.753, 10.252, 9.426], [0.362, 1.86, 11.103], [3.296, 7.754, 8.02], [2.926, 1.389, 6.894], [8.011, 1.134, 7.155], [10.03, 2.098, 13.488], [4.075, 4.145, 12.253], [10.473, 7.84, 5.858], [5.292, 7.533, 6.123], [9.605, 1.288, 7.127], [10.063, 10.273, 6.745], [5.292, 0.428, 9.831], [0.107, 3.94, 6.407], [7.954, 8.522, 6.268], [10.096, 2.412, 6.019], [7.36, 8.104, 13.229], [3.136, 2.745, 19.842], [0.976, 6.959, 12.447], [1.912, 4.206, 22.323], [8.631, 0.704, 23.705], [1.708, 5.654, 16.78], [4.63, 7.71, 22.129], [3.384, 0.707, 23.714], [6.045, 2.456, 22.604], [8.556, 9.55, 20.398], [4.299, 7.573, 20.009], [7.168, 9.466, 18.922], [9.882, 4.209, 22.118], [1.893, 7.262, 17.829], [9.881, 0.708, 22.122], [4.68, 2.46, 24.081], [5.962, 0.657, 18.541], [4.63, 0.71, 22.126], [0.798, 5.957, 22.604], [8.39, 0.646, 18.438], [9.609, 1.498, 15.876], [5.799, 2.524, 20.443], [9.879, 7.708, 22.119], [1.911, 7.709, 22.324], [0.611, 2.544, 20.383], [9.929, 2.459, 24.078], [7.489, 9.458, 24.128], [7.488, 5.952, 24.133], [1.734, 2.583, 18.434], [6.045, 9.457, 22.606], [7.386, 8.623, 17.137], [2.81, 3.918, 17.182], [2.238, 2.457, 24.14], [6.804, 5.919, 18.547], [9.793, 0.684, 19.952], [1.43, 9.772, 16.308], [2.239, 9.457, 24.139], [5.7, 9.308, 20.441], [3.383, 7.707, 23.716], [7.16, 0.706, 22.313], [4.63, 4.214, 22.129], [1.91, 0.707, 22.326], [7.876, 9.556, 12.718], [0.798, 2.456, 22.608], [10.425, 3.945, 15.343], [1.524, 9.205, 18.226], [5.47, 4.153, 18.409], [9.93, 9.453, 24.079], [8.634, 7.703, 23.705], [9.741, 7.842, 20.04], [7.487, 2.454, 24.127], [7.169, 2.385, 18.85], [3.015, 0.417, 15.834], [0.797, 9.456, 22.607], [4.371, 4.311, 20.098], [7.161, 4.207, 22.314], [0.522, 4.219, 18.254], [1.668, 1.901, 15.212], [0.631, 9.404, 20.435], [7.157, 7.705, 22.321], [3.383, 4.206, 23.715], [9.929, 5.954, 24.076], [8.633, 4.204, 23.703], [3.238, 5.896, 19.987], [3.778, 6.03, 16.072], [4.68, 5.958, 24.09], [5.818, 5.9, 20.449], [2.237, 5.957, 24.135], [9.854, 4.162, 19.928], [5.361, 7.499, 18.352], [7.448, 10.453, 15.379], [4.682, 9.459, 24.085], [6.043, 5.954, 22.612], [4.232, 0.668, 19.807], [3.258, 7.589, 13.625], [8.099, 6.857, 12.432], [3.758, 9.074, 12.188], [7.233, 5.019, 12.112], [9.325, 9.104, 15.959], [5.489, 7.804, 15.874], [10.01, 6.534, 16.263], [7.684, 1.856, 15.117], [10.087, 8.673, 18.164], [7.852, 7.742, 14.745], [9.667, 5.696, 14.471], [6.444, 5.771, 16.562], [5.329, 4.62, 13.186], [0.082, 6.003, 20.433], [6.136, 1.131, 12.848], [8.123, 4.412, 18.882], [3.159, 9.163, 19.5], [8.639, 2.392, 20.218], [10.269, 8.783, 13.873], [7.972, 7.307, 19.356], [0.776, 0.775, 18.542], [4.874, 4.132, 16.162], [4.235, 9.467, 16.343]]}, "run_times": ["melt and quench of 2 cells with the learned potential PET-MAD, 64 runs (168 atoms): 4,283 to 6,099 s each on 4 vCPUs (AMD EPYC).", "r²SCAN relaxation, 128 runs (168 atoms): 510 to 3,477 s each on 16 vCPUs (AMD EPYC, Intel Xeon).", "HSE06 single point, 4 runs (168 atoms): 760 to 1,526 s each on 16 vCPUs (AMD EPYC, Intel Xeon)."]}